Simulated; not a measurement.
{"formula": "Pd2Pt3Au", "space_group": "C2/m", "property": "Bader charges", "method": {"name": "r²SCAN, with Bader's analysis of the density", "program": "our DFT code", "known_error": "In our tests on over 100 crystals, our DFT code's and VASP's mean charges of an element differed by 0.01 e in the median, and by about 0.3 e at most, in perchlorates, where our DFT code's match a calculation with all the electrons."}, "notes": ["A Bader charge is not an oxidation state: in a salt it's usually smaller, and in an alloy it also counts how the atoms share the space.", "Our own script averages the atoms' charges, and gives any maximum of the density on a bond between two like atoms of a non-metal or metalloid to those atoms.", "Electrons between the atoms, as in an electride, count as an atom's unless the density has a maximum there.", "The values leave out spin–orbit coupling."], "structure": {"cell": {"a": 11.888, "b": 3.949, "c": 8.855, "beta": 116.53}, "sites": [["Pd", "4i", 0.041, 0, 0.3699], ["Pd", "4i", 0.2926, 0, 0.628], ["Pt", "4i", 0.124, 0, 0.1229], ["Pt", "4i", 0.2089, 0, 0.8767], ["Pt", "4i", 0.4577, 0, 0.123], ["Au", "4i", 0.3745, 0, 0.3783]], "relaxed_in": "r²SCAN", "starting_structure": "a calculated one from the Alexandria database"}, "values": {"mean_charges_e": {"Pd": 0.09, "Pt": -0.04, "Au": -0.07}, "mean_basin_volumes_Å3": {"Pd": 14.5, "Pt": 15.8, "Au": 16.5}}, "ground_state": {"method": "r²SCAN", "program": "our DFT code", "energy_above_hull_meV_per_atom": 44, "magnetic_order": "none"}, "run_times": {"this_property": ["Our DFT code, r²SCAN single point with Bader charges (12 atoms, 525 k-points): 15 s on 16 vCPUs (AMD EPYC)."]}}